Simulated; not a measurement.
{"material": "CuAl on c-BN(110)", "family": "contacts to nitride semiconductors", "design": {"semiconductor": "c-BN", "face": "(110)", "contact": "CuAl"}, "name": "CuAl on c-BN(110)", "semiconductor": "c-BN", "semiconductor_face": "(110)", "contact": "CuAl", "contact_structure": "relaxed from COD 9017528", "contact_space_group": "C2/m", "spin": "none, so any magnetic order is left out", "terminating_element": null, "segregated_element": null, "method": "Periodic cells of alternating semiconductor and contact, each with two interfaces and its own orientation of the contact, which takes the strain. The learned potential PET-MAD chose each cell's endings and arrangement. Our DFT code then relaxed all but the semiconductor's middle in r²SCAN (PAW, 480 eV). A barrier joins r²SCAN's Fermi level to the bulk's HSE06 band edges through the electrostatic potential in that middle, with spin–orbit coupling in the valence edge. It and the interface energy are means of the cell's two interfaces. The interface energy is against the bulk semiconductor and the strained contact, whose strain energy is the learned potential's, at the chemical potentials given, which are in the middle of any range that is left free, and against the pure element for any added atoms. That with no reservoir has each cell at the potentials that favour it least, of those that the two crystals allow. A relaxation has settled once its forces are under 0.12 eV/Å and the next step promises under 0.03 eV, or once they are under 0.35 eV/Å and two steps have gained under 0.03 eV.", "check_against_measurements": {"summary": "This method failed its comparison with measurements on such contacts. Against published electron barriers of 13 contacts on GaN and AlN, it was 1.16 eV off (root mean square), though studies of n-type and p-type layers differ by more than that among themselves. Within one study, the difference between two contacts was 1.00 eV off, which is worse than the 0.42 eV of predicting none. AlGaN₂, BN, most compounds and interface energies are unchecked. That comparison came before the search was made to favour stoichiometric faces, and a rerun of most of its cases was still worse than predicting none. The calculated gaps of GaN and AlN are 3.15 and 5.61 eV, against a measured 3.43 (Liu et al., MRS Proceedings) and 6.02 (Physical Review B 82, 075208, 2010). So these values are this method's, and aren't known to be a real contact's.", "properties": {}}, "notes": ["every interface is clean and at 0 K; the search lets the outer 3 to 4 Å of each crystal mix, which for a reactive metal can take up most or all of the contact, as that may be only 11 Å thick", "the search is short and can miss the lowest arrangement, and the barriers have no image lowering or band bending", "the k-mesh is shifted to leave out the zone's centre, so states at a band's very edge aren't sampled; a negative barrier means that the Fermi level lies in the band, and its size is rough", "VASP supplied the band edges' small steps from the k-mesh to the true extrema, and the spin–orbit shift", "in choosing the cells, any more or less N than a stoichiometric face has was priced at whichever end of the semiconductor's range of chemical potentials favours it least"], "electron_barrier_eV": 2.7, "hole_barrier_eV": 3.08, "hse06_band_gap_eV": 5.78, "interface_energy_J_per_m2": 3.45, "interface_energy_with_no_reservoir_J_per_m2": 3.6, "values_are": "means over the cells", "cells_without_a_result": 0, "barrier_standard_error_eV": 0.16, "barrier_standard_error_is": "from these cells' scatter", "chemical_potentials_against_the_elements_eV": {"B": -1.32, "N": -1.32, "Cu": -0.24, "Al": -0.24}, "cells": [{"contact_face": "(111)", "contact_strains_percent": [0.2, -4.1], "area_angstrom2": 46.2, "formula": "Al24B75Cu21N75", "electron_barrier_eV": 2.69, "hole_barrier_eV": 3.09, "interface_energy_J_per_m2": 3.47, "rough_electron_barriers_at_the_semiconductors_upper_and_lower_faces_from_the_field_in_its_middle_eV": [2.56, 2.82], "k_mesh": [4, 4, 1], "largest_force_eV_per_angstrom": 0.222, "relaxation_settled": true, "thickest_mixed_layer_angstrom": 0.0, "contact_atoms": 45, "contact_atoms_over_3.6_angstrom_from_the_semiconductors": 29, "structure_from_the_learned_potential": {"lattice_angstrom": [[-5.11, -3.613, 0.0], [2.555, -7.227, 0.0], [-0.206, 1.868, 33.212]], "species": ["Al", "Al", "Cu", "Cu", "Cu", "Cu", "Al", "Cu", "Al", "Al", "Al", "Al", "B", "N", "N", "N", "N", "B", "B", "N", "B", "B", "N", "B", "N", "B", "N", "B", "N", "N", "B", "B", "B", "N", "N", "B", "N", "B", "N", "N", "B", "B", "B", "N", "N", "B", "N", "B", "B", "N", "N", "B", "N", "N", "N", "N", "N", "B", "B", "B", "B", "B", "N", "N", "N", "N", "N", "B", "B", "B", "B", "B", "N", "N", "N", "N", "N", "B", "B", "B", "B", "B", "N", "N", "N", "N", "N", "B", "B", "B", "B", "B", "N", "N", "N", "N", "N", "B", "B", "B", "B", "B", "N", "N", "N", "N", "N", "B", "B", "B", "B", "B", "N", "B", "N", "N", "B", "B", "N", "B", "N", "B", "N", "B", "B", "N", "N", "B", "N", "N", "B", "B", "B", "B", "N", "B", "N", "B", "B", "N", "N", "N", "B", "B", "N", "N", "B", "B", "N", "N", "N", "B", "B", "B", "B", "B", "N", "N", "N", "B", "N", "N", "Al", "Cu", "Al", "Al", "Al", "Cu", "Cu", "Cu", "Cu", "Al", "Cu", "Al", "Al", "Al", "Al", "Cu", "Cu", "Cu", "Cu", "Al", "Al", "Al", "Cu", "Al", "Al", "Cu", "Cu", "Cu", "Cu", "Al", "Al", "Al", "Cu"], "cartesian_positions_angstrom": [[-1.514, -5.54, -13.184], [-3.127, -7.992, -12.902], [-0.819, -7.723, -11.941], [-1.99, -10.0, -11.839], [-1.115, -1.773, -11.604], [-2.458, -4.034, -11.371], [0.014, -4.02, -11.051], [-2.799, -8.095, -10.457], [-1.57, -6.038, -10.202], [1.24, -6.804, -10.197], [-4.337, -5.118, -9.958], [-0.498, -8.983, -9.838], [-2.583, -7.175, -8.317], [-1.295, -6.33, -8.298], [1.29, -6.393, -8.298], [-3.77, -2.748, -8.283], [-3.889, -6.324, -8.296], [-2.525, -10.825, -8.277], [-0.006, -7.21, -8.266], [-1.294, -2.778, -8.242], [-0.024, -3.45, -8.061], [-2.533, -3.474, -8.008], [-2.56, -8.149, -7.083], [1.292, -5.442, -7.073], [0.002, -4.546, -7.065], [-1.28, -5.442, -7.042], [-2.569, -4.557, -7.017], [-1.282, -9.026, -7.015], [-0.003, -0.927, -7.018], [-0.006, -8.158, -7.013], [-3.856, -5.426, -7.006], [-1.282, -1.793, -6.989], [-2.553, -7.232, -5.748], [1.284, -6.325, -5.756], [-3.834, -6.332, -5.751], [0.008, -7.227, -5.731], [-1.274, -6.333, -5.759], [2.551, -7.228, -5.733], [-1.283, -9.938, -5.748], [-1.279, -2.706, -5.726], [-0.001, -3.61, -5.715], [-2.555, -3.604, -5.691], [1.283, -5.421, -4.469], [-2.553, -8.13, -4.481], [-0.001, -4.521, -4.478], [-1.272, -5.434, -4.465], [-0.001, -8.133, -4.464], [-1.28, -9.032, -4.462], [-3.831, -5.429, -4.456], [-2.552, -4.529, -4.466], [0.008, -0.905, -4.469], [-1.272, -1.797, -4.448], [-1.278, -6.323, -3.194], [-1.278, -2.71, -3.194], [1.278, -6.323, -3.194], [-3.832, -6.323, -3.194], [-1.278, -9.936, -3.194], [0.0, -3.613, -3.194], [0.0, 0.0, -3.194], [-2.555, -7.227, -3.194], [-2.555, -3.613, -3.194], [0.0, -7.227, -3.194], [0.0, -4.517, -1.916], [0.0, -0.903, -1.916], [-2.555, -8.13, -1.916], [-2.555, -4.517, -1.916], [0.0, -8.13, -1.916], [-3.832, -5.42, -1.916], [-1.278, -9.033, -1.916], [-1.278, -5.42, -1.916], [-1.278, -1.807, -1.916], [1.278, -5.42, -1.916], [-3.832, -6.323, -0.639], [-1.278, -9.936, -0.639], [-1.278, -6.323, -0.639], [-1.278, -2.71, -0.639], [1.278, -6.323, -0.639], [-2.555, -3.613, -0.639], [0.0, -7.227, -0.639], [0.0, -3.613, -0.639], [2.555, -7.227, -0.639], [-2.555, -7.227, -0.639], [-2.555, -4.517, 0.639], [0.0, -8.13, 0.639], [0.0, -4.517, 0.639], [0.0, -0.903, 0.639], [-2.555, -8.13, 0.639], [-1.278, -1.807, 0.639], [1.278, -5.42, 0.639], [-3.832, -5.42, 0.639], [-1.278, -9.033, 0.639], [-1.278, -5.42, 0.639], [-1.278, -2.71, 1.916], [1.278, -6.323, 1.916], [-3.832, -6.323, 1.916], [-1.278, -9.936, 1.916], [-1.278, -6.323, 1.916], [2.555, -7.227, 1.916], [-2.555, -7.227, 1.916], [-2.555, -3.613, 1.916], [0.0, -7.227, 1.916], [0.0, -3.613, 1.916], [0.0, -0.903, 3.194], [-2.555, -8.13, 3.194], [-2.555, -4.517, 3.194], [0.0, -8.13, 3.194], [0.0, -4.517, 3.194], [-1.278, -9.033, 3.194], [-1.278, -5.42, 3.194], [-1.278, -1.807, 3.194], [1.278, -5.42, 3.194], [-3.832, -5.42, 3.194], [-1.279, -6.32, 4.463], [-0.001, -7.223, 4.455], [1.276, -6.324, 4.463], [-3.826, -6.324, 4.47], [-2.55, -7.227, 4.453], [-2.56, -10.845, 4.467], [-1.275, -2.705, 4.476], [0.003, -3.612, 4.467], [-1.286, -9.939, 4.469], [-2.555, -3.607, 4.462], [-2.56, -8.137, 5.736], [-1.269, -5.417, 5.727], [1.274, -5.423, 5.723], [-0.009, -8.138, 5.744], [0.001, -0.912, 5.757], [-3.831, -5.421, 5.737], [0.006, -4.516, 5.752], [-2.553, -4.521, 5.748], [-1.285, -9.044, 5.738], [-1.278, -1.811, 5.75], [-2.558, -7.227, 6.969], [0.001, -7.231, 6.979], [-1.281, -6.333, 7.007], [-2.555, -10.85, 7.011], [1.274, -6.331, 7.012], [-0.003, -3.614, 7.016], [-2.553, -3.618, 7.016], [-3.828, -6.327, 7.03], [-1.28, -9.951, 7.025], [-1.279, -2.719, 7.044], [1.268, -5.41, 8.262], [-1.27, -5.412, 8.288], [-2.554, -8.169, 8.289], [0.006, -4.53, 8.308], [-3.822, -5.415, 8.313], [-1.281, -9.053, 8.302], [0.0, -0.933, 8.32], [-2.545, -4.537, 8.324], [0.007, -8.182, 8.32], [-1.257, -1.83, 8.334], [-0.024, -7.076, 9.29], [-2.514, -7.098, 9.308], [-2.559, -3.538, 9.51], [2.53, -7.19, 9.515], [-1.27, -6.412, 9.53], [-1.302, -9.956, 9.537], [1.227, -6.346, 9.542], [0.05, -3.597, 9.587], [-3.749, -6.36, 9.594], [-1.243, -2.741, 9.615], [0.797, -5.21, 11.144], [-0.587, -1.167, 11.313], [-3.272, -5.564, 11.381], [-1.551, -10.118, 11.428], [-1.32, -3.58, 11.5], [-2.384, -8.02, 12.514], [-1.088, -5.754, 12.679], [0.062, -9.022, 12.881], [1.194, -6.765, 12.98], [-0.21, -1.644, 13.724], [-3.113, -6.204, 14.072], [-1.786, -9.819, 14.19], [0.821, -4.773, 14.203], [-1.849, -4.045, 14.219], [-0.887, -7.218, 14.604], [-2.271, -2.023, 15.496], [1.475, -6.978, 15.509], [0.061, -3.1, 15.758], [-3.867, -4.467, 15.768], [-2.726, -6.512, 16.645], [0.72, -5.307, 17.062], [-1.766, -3.882, 17.078], [-0.517, -7.482, 17.09], [-1.702, -9.69, 17.129], [-0.832, -1.242, 17.458], [0.324, -3.316, 18.357], [-3.615, -4.603, 18.374], [-2.479, -7.999, 18.674], [-1.273, -5.707, 18.688], [-0.193, -7.857, 19.623], [-1.852, -10.216, 20.081], [0.843, -5.18, 20.024], [-0.503, -1.53, 19.846]]}, "structure_relaxed_in_r2scan": {"lattice_angstrom": [[-5.11, -3.613, 0.0], [2.555, -7.227, 0.0], [-0.176, 1.927, 33.225]], "species": ["Al", "Al", "Cu", "Cu", "Cu", "Cu", "Al", "Cu", "Al", "Al", "Al", "Al", "B", "N", "N", "N", "N", "B", "B", "N", "B", "B", "N", "B", "N", "B", "N", "B", "N", "N", "B", "B", "B", "N", "N", "B", "N", "B", "N", "N", "B", "B", "B", "N", "N", "B", "N", "B", "B", "N", "N", "B", "N", "N", "N", "N", "N", "B", "B", "B", "B", "B", "N", "N", "N", "N", "N", "B", "B", "B", "B", "B", "N", "N", "N", "N", "N", "B", "B", "B", "B", "B", "N", "N", "N", "N", "N", "B", "B", "B", "B", "B", "N", "N", "N", "N", "N", "B", "B", "B", "B", "B", "N", "N", "N", "N", "N", "B", "B", "B", "B", "B", "N", "B", "N", "N", "B", "B", "N", "B", "N", "B", "N", "B", "B", "N", "N", "B", "N", "N", "B", "B", "B", "B", "N", "B", "N", "B", "B", "N", "N", "N", "B", "B", "N", "N", "B", "B", "N", "N", "N", "B", "B", "B", "B", "B", "N", "N", "N", "B", "N", "N", "Al", "Cu", "Al", "Al", "Al", "Cu", "Cu", "Cu", "Cu", "Al", "Cu", "Al", "Al", "Al", "Al", "Cu", "Cu", "Cu", "Cu", "Al", "Al", "Al", "Cu", "Al", "Al", "Cu", "Cu", "Cu", "Cu", "Al", "Al", "Al", "Cu"], "cartesian_positions_angstrom": [[-1.56, -5.563, -13.188], [-3.192, -7.992, -12.889], [-0.882, -7.706, -11.943], [-2.018, -9.98, -11.862], [-1.163, -1.745, -11.646], [-2.489, -3.992, -11.417], [-0.028, -3.912, -11.047], [-2.856, -8.05, -10.42], [-1.592, -5.967, -10.211], [1.242, -6.789, -10.194], [-4.387, -5.108, -9.946], [-0.556, -8.954, -9.821], [-2.582, -7.175, -8.358], [-1.29, -6.321, -8.306], [1.294, -6.393, -8.289], [-3.768, -2.742, -8.272], [-3.886, -6.3, -8.283], [-2.521, -10.841, -8.306], [-0.009, -7.207, -8.284], [-1.292, -2.765, -8.244], [-0.021, -3.438, -8.065], [-2.526, -3.472, -8.018], [-2.559, -8.137, -7.078], [1.298, -5.432, -7.092], [0.006, -4.536, -7.055], [-1.277, -5.433, -7.06], [-2.557, -4.543, -7.01], [-1.277, -9.014, -7.026], [0.006, -0.915, -7.012], [-0.005, -8.134, -7.011], [-3.846, -5.416, -7.008], [-1.282, -1.776, -7.014], [-2.548, -7.231, -5.771], [1.282, -6.321, -5.756], [-3.828, -6.331, -5.736], [0.006, -7.22, -5.747], [-1.272, -6.324, -5.754], [2.555, -7.221, -5.751], [-1.277, -9.932, -5.739], [-1.272, -2.708, -5.726], [0.006, -3.609, -5.726], [-2.553, -3.598, -5.709], [1.283, -5.423, -4.481], [-2.552, -8.131, -4.479], [0.003, -4.521, -4.476], [-1.276, -5.424, -4.475], [0.001, -8.129, -4.465], [-1.278, -9.03, -4.469], [-3.832, -5.422, -4.465], [-2.555, -4.518, -4.467], [0.002, -0.903, -4.468], [-1.276, -1.802, -4.461], [-1.278, -6.323, -3.194], [-1.278, -2.71, -3.194], [1.278, -6.323, -3.194], [-3.832, -6.323, -3.194], [-1.278, -9.936, -3.194], [0.0, -3.613, -3.194], [0.0, 0.0, -3.194], [-2.555, -7.227, -3.194], [-2.555, -3.613, -3.194], [0.0, -7.227, -3.194], [0.0, -4.517, -1.916], [0.0, -0.903, -1.916], [-2.555, -8.13, -1.916], [-2.555, -4.517, -1.916], [0.0, -8.13, -1.916], [-3.832, -5.42, -1.916], [-1.278, -9.033, -1.916], [-1.278, -5.42, -1.916], [-1.278, -1.807, -1.916], [1.278, -5.42, -1.916], [-3.832, -6.323, -0.639], [-1.278, -9.936, -0.639], [-1.278, -6.323, -0.639], [-1.278, -2.71, -0.639], [1.278, -6.323, -0.639], [-2.555, -3.613, -0.639], [0.0, -7.227, -0.639], [0.0, -3.613, -0.639], [2.555, -7.227, -0.639], [-2.555, -7.227, -0.639], [-2.555, -4.517, 0.639], [0.0, -8.13, 0.639], [0.0, -4.517, 0.639], [0.0, -0.903, 0.639], [-2.555, -8.13, 0.639], [-1.278, -1.807, 0.639], [1.278, -5.42, 0.639], [-3.832, -5.42, 0.639], [-1.278, -9.033, 0.639], [-1.278, -5.42, 0.639], [-1.278, -2.71, 1.916], [1.278, -6.323, 1.916], [-3.832, -6.323, 1.916], [-1.278, -9.936, 1.916], [-1.278, -6.323, 1.916], [2.555, -7.227, 1.916], [-2.555, -7.227, 1.916], [-2.555, -3.613, 1.916], [0.0, -7.227, 1.916], [0.0, -3.613, 1.916], [0.0, -0.903, 3.194], [-2.555, -8.13, 3.194], [-2.555, -4.517, 3.194], [0.0, -8.13, 3.194], [0.0, -4.517, 3.194], [-1.278, -9.033, 3.194], [-1.278, -5.42, 3.194], [-1.278, -1.807, 3.194], [1.278, -5.42, 3.194], [-3.832, -5.42, 3.194], [-1.276, -6.323, 4.467], [0.002, -7.226, 4.464], [1.277, -6.321, 4.468], [-3.832, -6.323, 4.47], [-2.555, -7.224, 4.465], [-2.557, -10.84, 4.468], [-1.281, -2.708, 4.475], [-0.003, -3.61, 4.47], [-1.279, -9.939, 4.47], [-2.556, -3.613, 4.47], [-2.555, -8.136, 5.741], [-1.277, -5.419, 5.742], [1.274, -5.42, 5.739], [-0.007, -8.133, 5.745], [-0.001, -0.906, 5.748], [-3.832, -5.419, 5.747], [0.0, -4.515, 5.746], [-2.554, -4.517, 5.747], [-1.279, -9.044, 5.748], [-1.28, -1.806, 5.753], [-2.557, -7.219, 6.997], [-0.001, -7.22, 6.987], [-1.278, -6.325, 7.008], [-2.559, -10.844, 7.024], [1.272, -6.324, 7.009], [-0.0, -3.604, 7.026], [-2.55, -3.611, 7.026], [-3.828, -6.318, 7.022], [-1.279, -9.945, 7.027], [-1.278, -2.712, 7.03], [1.261, -5.407, 8.275], [-1.27, -5.396, 8.309], [-2.56, -8.158, 8.305], [0.006, -4.513, 8.295], [-3.826, -5.407, 8.323], [-1.285, -9.046, 8.325], [-0.004, -0.916, 8.318], [-2.548, -4.522, 8.316], [0.004, -8.16, 8.308], [-1.261, -1.814, 8.331], [-0.028, -7.064, 9.302], [-2.524, -7.109, 9.382], [-2.572, -3.551, 9.537], [2.518, -7.19, 9.545], [-1.269, -6.395, 9.513], [-1.299, -9.965, 9.545], [1.219, -6.329, 9.537], [0.047, -3.59, 9.591], [-3.776, -6.338, 9.564], [-1.255, -2.732, 9.594], [0.808, -5.186, 11.129], [-0.57, -1.17, 11.302], [-3.318, -5.67, 11.405], [-1.578, -10.076, 11.446], [-1.384, -3.6, 11.493], [-2.394, -7.951, 12.484], [-1.101, -5.729, 12.692], [0.055, -9.009, 12.88], [1.122, -6.771, 12.983], [-0.212, -1.588, 13.71], [-3.142, -6.184, 14.093], [-1.822, -9.775, 14.182], [0.789, -4.765, 14.21], [-1.899, -4.012, 14.22], [-0.937, -7.206, 14.604], [-2.307, -1.974, 15.494], [1.44, -6.922, 15.526], [0.024, -3.077, 15.738], [-3.909, -4.44, 15.765], [-2.766, -6.468, 16.649], [0.699, -5.243, 17.085], [-1.806, -3.832, 17.085], [-0.563, -7.445, 17.088], [-1.743, -9.656, 17.145], [-0.881, -1.207, 17.458], [0.274, -3.257, 18.389], [-3.645, -4.546, 18.4], [-2.514, -7.947, 18.677], [-1.305, -5.667, 18.665], [-0.22, -7.771, 19.612], [-1.866, -10.138, 20.079], [0.816, -5.112, 20.046], [-0.544, -1.475, 19.84]]}}, {"contact_face": "(31-1)", "contact_strains_percent": [0.2, -4.1], "area_angstrom2": 46.2, "formula": "Al24B75Cu22N75", "electron_barrier_eV": 2.71, "hole_barrier_eV": 3.07, "interface_energy_J_per_m2": 3.62, "rough_electron_barriers_at_the_semiconductors_upper_and_lower_faces_from_the_field_in_its_middle_eV": [2.87, 2.54], "k_mesh": [4, 4, 1], "largest_force_eV_per_angstrom": 0.262, "relaxation_settled": true, "thickest_mixed_layer_angstrom": 0.0, "contact_atoms": 46, "contact_atoms_over_3.6_angstrom_from_the_semiconductors": 30, "structure_from_the_learned_potential": {"lattice_angstrom": [[-5.11, 3.613, 0.0], [-2.555, -7.227, 0.0], [0.488, -2.059, 33.419]], "species": ["Cu", "Al", "Cu", "Cu", "Al", "Cu", "Al", "Cu", "Al", "Al", "B", "N", "N", "N", "N", "N", "B", "B", "B", "B", "N", "N", "B", "B", "N", "N", "N", "B", "B", "B", "B", "B", "N", "N", "N", "N", "N", "B", "B", "B", "N", "N", "B", "B", "B", "N", "N", "N", "B", "B", "N", "N", "N", "N", "N", "B", "B", "B", "B", "B", "N", "N", "N", "N", "N", "B", "B", "B", "B", "B", "N", "N", "N", "N", "N", "B", "B", "B", "B", "B", "N", "N", "N", "N", "N", "B", "B", "B", "B", "B", "N", "N", "N", "N", "N", "B", "B", "B", "B", "B", "N", "N", "N", "N", "N", "B", "B", "B", "B", "B", "B", "N", "N", "N", "N", "N", "B", "B", "B", "B", "N", "N", "B", "B", "B", "N", "N", "B", "N", "B", "B", "B", "B", "B", "N", "N", "B", "N", "N", "N", "N", "B", "B", "B", "B", "N", "N", "B", "N", "N", "B", "B", "N", "B", "N", "B", "N", "N", "N", "B", "Al", "Al", "Al", "Al", "Cu", "Cu", "Cu", "Al", "Cu", "Cu", "Al", "Al", "Cu", "Cu", "Al", "Al", "Cu", "Al", "Cu", "Cu", "Al", "Al", "Cu", "Cu", "Al", "Al", "Cu", "Al", "Cu", "Cu", "Al", "Al", "Cu", "Cu", "Al", "Al"], "cartesian_positions_angstrom": [[-2.879, -5.861, -12.185], [-5.778, -0.883, -11.778], [-4.635, 2.659, -11.663], [-3.732, 0.331, -11.364], [-4.938, -4.799, -10.631], [-2.609, -4.125, -10.497], [-3.753, -2.009, -10.275], [-1.433, 0.067, -10.289], [-0.951, -2.334, -10.187], [-6.552, -2.709, -10.174], [-2.552, -3.55, -8.334], [-3.842, -2.686, -8.316], [-1.215, -2.756, -8.289], [-6.426, -2.793, -8.28], [-1.298, 0.794, -8.282], [-3.833, 0.82, -8.256], [-5.103, -3.538, -8.228], [-2.57, 0.117, -8.077], [-2.593, -7.123, -8.05], [-5.077, 0.143, -8.009], [-2.563, -4.533, -7.1], [-5.094, -4.542, -7.069], [-3.828, -5.41, -7.05], [-6.408, -1.801, -7.036], [-2.556, -0.948, -7.034], [-5.12, -0.95, -7.032], [-5.106, 2.661, -7.02], [-3.834, -1.824, -7.029], [-3.813, 1.796, -7.03], [-1.278, -1.819, -7.014], [-5.108, -3.622, -5.739], [-2.564, -3.63, -5.761], [-6.39, -2.719, -5.756], [-3.837, -2.73, -5.753], [-3.83, -6.327, -5.754], [-1.284, -2.729, -5.75], [-3.826, 0.897, -5.739], [-2.555, -7.225, -5.708], [-2.551, -0.003, -5.715], [-5.108, -0.002, -5.707], [-5.11, -4.526, -4.478], [-2.555, -4.526, -4.49], [-6.39, -1.812, -4.464], [-3.839, -1.813, -4.466], [-3.83, -5.421, -4.466], [-2.558, -0.916, -4.474], [-5.114, 2.702, -4.472], [-5.117, -0.911, -4.473], [-1.28, -1.813, -4.461], [-3.832, 1.805, -4.46], [-3.832, -2.71, -3.194], [-3.832, 0.903, -3.194], [-1.278, -2.71, -3.194], [-3.832, -6.323, -3.194], [-6.387, -2.71, -3.194], [-2.555, 0.0, -3.194], [-5.11, -3.613, -3.194], [0.0, 0.0, -3.194], [-2.555, -3.613, -3.194], [-5.11, 0.0, -3.194], [-2.555, -0.903, -1.916], [-5.11, -4.517, -1.916], [-5.11, 2.71, -1.916], [-2.555, -4.517, -1.916], [-5.11, -0.903, -1.916], [-3.832, -5.42, -1.916], [-3.832, -1.807, -1.916], [-6.387, -1.807, -1.916], [-1.278, -1.807, -1.916], [-3.832, 1.807, -1.916], [-3.832, -6.323, -0.639], [-3.832, -2.71, -0.639], [-6.387, -2.71, -0.639], [-1.278, -2.71, -0.639], [-3.832, 0.903, -0.639], [-2.555, -3.613, -0.639], [-2.555, 0.0, -0.639], [-5.11, 0.0, -0.639], [-2.555, -7.227, -0.639], [-5.11, -3.613, -0.639], [-2.555, -4.517, 0.639], [-2.555, -0.903, 0.639], [-5.11, -0.903, 0.639], [-5.11, 2.71, 0.639], [-5.11, -4.517, 0.639], [-1.278, -1.807, 0.639], [-3.832, -5.42, 0.639], [-3.832, 1.807, 0.639], [-6.387, -1.807, 0.639], [-3.832, -1.807, 0.639], [-1.278, -2.71, 1.916], [-3.832, -6.323, 1.916], [-3.832, 0.903, 1.916], [-6.387, -2.71, 1.916], [-3.832, -2.71, 1.916], [-2.555, -7.227, 1.916], [-2.555, -3.613, 1.916], [-5.11, -3.613, 1.916], [-5.11, 0.0, 1.916], [-2.555, 0.0, 1.916], [-5.11, 2.71, 3.194], [-2.555, -4.517, 3.194], [-5.11, -4.517, 3.194], [-5.11, -0.903, 3.194], [-2.555, -0.903, 3.194], [-6.387, -1.807, 3.194], [-1.278, -1.807, 3.194], [-3.832, -1.807, 3.194], [-3.832, 1.807, 3.194], [-3.832, -5.42, 3.194], [-2.554, -7.229, 4.462], [-6.388, -2.718, 4.473], [-3.833, -6.333, 4.468], [-3.828, -2.712, 4.474], [-3.834, 0.892, 4.472], [-1.283, -2.716, 4.473], [-5.114, -0.002, 4.464], [-5.104, -3.612, 4.462], [-2.556, -3.616, 4.467], [-2.555, -0.006, 4.467], [-5.112, 2.699, 5.734], [-5.118, -0.911, 5.742], [-3.833, -5.424, 5.734], [-6.394, -1.807, 5.737], [-3.838, -1.808, 5.739], [-2.559, -0.912, 5.753], [-5.111, -4.518, 5.748], [-3.831, 1.801, 5.734], [-2.56, -4.521, 5.748], [-1.282, -1.813, 5.744], [-2.56, -7.232, 6.965], [-5.11, -3.606, 7.002], [-5.118, -0.008, 7.008], [-2.557, -3.608, 7.01], [-3.834, 0.893, 7.016], [-3.835, -6.33, 7.015], [-2.559, -0.008, 7.02], [-3.84, -2.708, 7.029], [-6.394, -2.712, 7.026], [-1.283, -2.717, 7.031], [-5.104, 2.643, 8.282], [-3.808, 1.782, 8.289], [-3.838, -1.79, 8.285], [-3.815, -5.416, 8.286], [-6.387, -1.788, 8.3], [-5.106, -0.919, 8.307], [-5.095, -4.531, 8.314], [-1.294, -1.832, 8.326], [-2.556, -4.526, 8.333], [-2.56, -0.93, 8.334], [-2.546, -7.128, 9.239], [-5.131, -3.534, 9.479], [-1.207, 0.824, 9.521], [-2.581, -3.522, 9.51], [-3.795, 0.933, 9.55], [-5.09, 0.055, 9.554], [-6.444, -2.789, 9.575], [-1.28, -2.762, 9.577], [-3.88, -2.712, 9.574], [-2.535, 0.031, 9.574], [-4.3, -1.353, 11.082], [-2.688, -5.967, 11.24], [-3.21, 1.759, 11.268], [-1.236, -2.845, 11.529], [-3.656, -3.851, 11.559], [-2.189, -0.477, 11.722], [-5.072, 2.771, 12.6], [-5.569, -3.164, 12.895], [-4.287, 0.394, 12.998], [-3.481, -1.954, 13.351], [-2.004, 0.08, 14.056], [-3.02, -4.235, 14.028], [-1.142, -2.37, 14.278], [-7.295, -2.805, 14.547], [-5.429, -0.977, 14.781], [-3.905, 2.014, 14.816], [-4.986, -3.251, 15.466], [-2.912, -1.963, 15.841], [-4.204, -5.553, 15.869], [-0.861, -0.624, 16.287], [-7.064, -2.254, 16.942], [-5.548, 0.734, 16.99], [-3.636, 2.522, 17.269], [-4.724, -1.471, 17.342], [-2.816, 0.31, 17.664], [-3.836, -3.928, 17.665], [-2.392, -1.953, 18.348], [-0.327, -0.636, 18.779], [-1.603, -4.258, 18.789], [-5.896, -2.945, 19.121], [-4.459, -0.955, 19.816], [-2.963, 2.012, 19.89], [-3.583, -3.384, 20.054], [-2.155, -0.205, 20.274], [-2.788, -5.601, 20.576], [-1.277, -2.666, 20.668]]}, "structure_relaxed_in_r2scan": {"lattice_angstrom": [[-5.11, 3.613, 0.0], [-2.555, -7.227, 0.0], [0.546, -2.169, 33.39]], "species": ["Cu", "Al", "Cu", "Cu", "Al", "Cu", "Al", "Cu", "Al", "Al", "B", "N", "N", "N", "N", "N", "B", "B", "B", "B", "N", "N", "B", "B", "N", "N", "N", "B", "B", "B", "B", "B", "N", "N", "N", "N", "N", "B", "B", "B", "N", "N", "B", "B", "B", "N", "N", "N", "B", "B", "N", "N", "N", "N", "N", "B", "B", "B", "B", "B", "N", "N", "N", "N", "N", "B", "B", "B", "B", "B", "N", "N", "N", "N", "N", "B", "B", "B", "B", "B", "N", "N", "N", "N", "N", "B", "B", "B", "B", "B", "N", "N", "N", "N", "N", "B", "B", "B", "B", "B", "N", "N", "N", "N", "N", "B", "B", "B", "B", "B", "B", "N", "N", "N", "N", "N", "B", "B", "B", "B", "N", "N", "B", "B", "B", "N", "N", "B", "N", "B", "B", "B", "B", "B", "N", "N", "B", "N", "N", "N", "N", "B", "B", "B", "B", "N", "N", "B", "N", "N", "B", "B", "N", "B", "N", "B", "N", "N", "N", "B", "Al", "Al", "Al", "Al", "Cu", "Cu", "Cu", "Al", "Cu", "Cu", "Al", "Al", "Cu", "Cu", "Al", "Al", "Cu", "Al", "Cu", "Cu", "Al", "Al", "Cu", "Cu", "Al", "Al", "Cu", "Al", "Cu", "Cu", "Al", "Al", "Cu", "Cu", "Al", "Al"], "cartesian_positions_angstrom": [[-2.867, -5.75, -12.15], [-5.734, -0.741, -11.727], [-4.614, 2.795, -11.635], [-3.678, 0.479, -11.368], [-4.915, -4.688, -10.548], [-2.586, -4.021, -10.466], [-3.677, -1.877, -10.224], [-1.453, 0.112, -10.232], [-0.902, -2.234, -10.129], [-6.572, -2.568, -10.137], [-2.548, -3.547, -8.391], [-3.838, -2.653, -8.307], [-1.213, -2.729, -8.266], [-6.424, -2.768, -8.269], [-1.3, 0.821, -8.246], [-3.833, 0.852, -8.231], [-5.094, -3.535, -8.301], [-2.572, 0.108, -8.128], [-2.596, -7.122, -8.101], [-5.075, 0.173, -8.009], [-2.561, -4.507, -7.075], [-5.101, -4.511, -7.06], [-3.832, -5.38, -7.07], [-6.414, -1.79, -7.049], [-2.553, -0.936, -7.03], [-5.12, -0.923, -7.023], [-5.108, 2.696, -7.015], [-3.836, -1.811, -7.046], [-3.818, 1.826, -7.041], [-1.269, -1.804, -7.019], [-5.105, -3.604, -5.758], [-2.56, -3.612, -5.768], [-6.389, -2.705, -5.75], [-3.832, -2.71, -5.755], [-3.834, -6.315, -5.75], [-1.278, -2.709, -5.736], [-3.823, 0.908, -5.734], [-2.555, -7.21, -5.722], [-2.55, 0.005, -5.733], [-5.109, 0.014, -5.713], [-5.109, -4.514, -4.478], [-2.552, -4.517, -4.48], [-6.388, -1.807, -4.472], [-3.83, -1.814, -4.474], [-3.829, -5.416, -4.474], [-2.555, -0.905, -4.471], [-5.106, 2.71, -4.467], [-5.107, -0.904, -4.471], [-1.279, -1.804, -4.463], [-3.825, 1.805, -4.467], [-3.832, -2.71, -3.194], [-3.832, 0.903, -3.194], [-1.278, -2.71, -3.194], [-3.832, -6.323, -3.194], [-6.387, -2.71, -3.194], [-2.555, 0.0, -3.194], [-5.11, -3.613, -3.194], [0.0, 0.0, -3.194], [-2.555, -3.613, -3.194], [-5.11, 0.0, -3.194], [-2.555, -0.903, -1.916], [-5.11, -4.517, -1.916], [-5.11, 2.71, -1.916], [-2.555, -4.517, -1.916], [-5.11, -0.903, -1.916], [-3.832, -5.42, -1.916], [-3.832, -1.807, -1.916], [-6.387, -1.807, -1.916], [-1.278, -1.807, -1.916], [-3.832, 1.807, -1.916], [-3.832, -6.323, -0.639], [-3.832, -2.71, -0.639], [-6.387, -2.71, -0.639], [-1.278, -2.71, -0.639], [-3.832, 0.903, -0.639], [-2.555, -3.613, -0.639], [-2.555, 0.0, -0.639], [-5.11, 0.0, -0.639], [-2.555, -7.227, -0.639], [-5.11, -3.613, -0.639], [-2.555, -4.517, 0.639], [-2.555, -0.903, 0.639], [-5.11, -0.903, 0.639], [-5.11, 2.71, 0.639], [-5.11, -4.517, 0.639], [-1.278, -1.807, 0.639], [-3.832, -5.42, 0.639], [-3.832, 1.807, 0.639], [-6.387, -1.807, 0.639], [-3.832, -1.807, 0.639], [-1.278, -2.71, 1.916], [-3.832, -6.323, 1.916], [-3.832, 0.903, 1.916], [-6.387, -2.71, 1.916], [-3.832, -2.71, 1.916], [-2.555, -7.227, 1.916], [-2.555, -3.613, 1.916], [-5.11, -3.613, 1.916], [-5.11, 0.0, 1.916], [-2.555, 0.0, 1.916], [-5.11, 2.71, 3.194], [-2.555, -4.517, 3.194], [-5.11, -4.517, 3.194], [-5.11, -0.903, 3.194], [-2.555, -0.903, 3.194], [-6.387, -1.807, 3.194], [-1.278, -1.807, 3.194], [-3.832, -1.807, 3.194], [-3.832, 1.807, 3.194], [-3.832, -5.42, 3.194], [-2.549, -7.224, 4.464], [-6.382, -2.708, 4.469], [-3.829, -6.326, 4.464], [-3.832, -2.709, 4.468], [-3.836, 0.902, 4.466], [-1.279, -2.706, 4.473], [-5.115, -0.0, 4.472], [-5.108, -3.614, 4.473], [-2.554, -3.611, 4.472], [-2.556, 0.003, 4.469], [-5.107, 2.708, 5.737], [-5.104, -0.901, 5.748], [-3.828, -5.415, 5.737], [-6.379, -1.801, 5.749], [-3.828, -1.807, 5.748], [-2.551, -0.904, 5.745], [-5.106, -4.516, 5.75], [-3.824, 1.804, 5.741], [-2.549, -4.514, 5.753], [-1.28, -1.809, 5.755], [-2.553, -7.212, 6.977], [-5.097, -3.6, 7.026], [-5.103, 0.003, 7.031], [-2.549, -3.602, 7.03], [-3.821, 0.901, 7.008], [-3.832, -6.318, 7.003], [-2.552, -0.002, 7.026], [-3.823, -2.702, 7.022], [-6.383, -2.7, 7.029], [-1.273, -2.714, 7.034], [-5.11, 2.665, 8.265], [-3.807, 1.803, 8.287], [-3.845, -1.785, 8.298], [-3.827, -5.403, 8.299], [-6.39, -1.781, 8.336], [-5.112, -0.896, 8.316], [-5.102, -4.518, 8.298], [-1.298, -1.816, 8.337], [-2.565, -4.507, 8.34], [-2.559, -0.91, 8.318], [-2.551, -7.11, 9.244], [-5.117, -3.584, 9.581], [-1.217, 0.842, 9.515], [-2.589, -3.516, 9.556], [-3.794, 0.961, 9.539], [-5.08, 0.08, 9.577], [-6.439, -2.782, 9.587], [-1.28, -2.744, 9.59], [-3.87, -2.677, 9.554], [-2.541, 0.043, 9.584], [-4.196, -1.348, 11.042], [-2.665, -5.944, 11.226], [-3.179, 1.913, 11.194], [-1.272, -2.669, 11.54], [-3.646, -3.856, 11.579], [-2.154, -0.351, 11.723], [-5.034, 2.818, 12.615], [-5.534, -3.134, 12.958], [-4.233, 0.453, 12.992], [-3.436, -1.902, 13.334], [-1.942, 0.124, 14.048], [-3.022, -4.2, 14.006], [-1.106, -2.356, 14.269], [-7.267, -2.748, 14.584], [-5.409, -0.967, 14.76], [-3.891, 2.076, 14.811], [-4.957, -3.223, 15.522], [-2.865, -1.951, 15.83], [-4.187, -5.533, 15.879], [-0.838, -0.599, 16.306], [-7.01, -2.247, 16.96], [-5.473, 0.762, 16.979], [-3.588, 2.53, 17.281], [-4.661, -1.441, 17.361], [-2.787, 0.318, 17.702], [-3.788, -3.905, 17.674], [-2.306, -1.948, 18.358], [-0.258, -0.613, 18.803], [-1.558, -4.249, 18.805], [-5.82, -2.907, 19.117], [-4.378, -0.938, 19.819], [-2.898, 2.037, 19.87], [-3.514, -3.368, 20.058], [-2.086, -0.159, 20.282], [-2.725, -5.574, 20.646], [-1.2, -2.636, 20.656]]}}, {"contact_face": "(100)", "contact_strains_percent": [5.5, -5.7], "area_angstrom2": 55.4, "formula": "Al34B90Cu34N90", "electron_barrier_eV": 2.33, "hole_barrier_eV": 3.45, "interface_energy_J_per_m2": 3.46, "k_mesh": [4, 4, 1], "largest_force_eV_per_angstrom": 0.268, "relaxation_settled": true, "thickest_mixed_layer_angstrom": 0.0, "contact_atoms": 68, "contact_atoms_over_3.6_angstrom_from_the_semiconductors": 46, "structure_from_the_learned_potential": {"lattice_angstrom": [[0.0, 7.227, 0.0], [-7.665, 0.0, 0.0], [1.919, -0.465, 36.421]], "species": ["Al", "Al", "Al", "Cu", "Cu", "Al", "Al", "Cu", "Cu", "Al", "Cu", "Cu", "Cu", "Al", "Al", "Al", "Al", "B", "N", "N", "N", "N", "N", "N", "B", "B", "B", "B", "B", "N", "N", "N", "B", "B", "B", "N", "N", "B", "N", "B", "B", "N", "N", "N", "N", "N", "B", "B", "N", "B", "B", "B", "B", "N", "N", "N", "N", "B", "B", "N", "N", "B", "B", "B", "B", "N", "N", "N", "N", "N", "N", "B", "B", "B", "B", "B", "B", "N", "N", "N", "N", "N", "N", "B", "B", "B", "B", "B", "B", "N", "N", "N", "N", "N", "N", "B", "B", "B", "B", "B", "B", "N", "N", "N", "N", "N", "N", "B", "B", "B", "B", "B", "B", "N", "N", "N", "N", "N", "N", "B", "B", "B", "B", "B", "B", "N", "N", "N", "N", "N", "N", "B", "B", "B", "B", "B", "B", "B", "B", "N", "B", "N", "B", "B", "N", "N", "B", "N", "N", "B", "N", "N", "B", "N", "N", "B", "N", "N", "B", "B", "B", "B", "B", "B", "B", "B", "B", "N", "N", "N", "N", "N", "N", "B", "B", "B", "N", "B", "N", "N", "B", "B", "N", "N", "N", "B", "B", "B", "B", "B", "N", "N", "N", "N", "N", "N", "B", "Al", "Al", "Cu", "Al", "Al", "Cu", "Cu", "Cu", "Cu", "Cu", "Cu", "Cu", "Al", "Al", "Cu", "Al", "Al", "Al", "Al", "Cu", "Cu", "Cu", "Cu", "Al", "Al", "Al", "Al", "Cu", "Cu", "Cu", "Cu", "Al", "Al", "Al", "Al", "Cu", "Cu", "Al", "Al", "Cu", "Cu", "Cu", "Cu", "Al", "Al", "Al", "Al", "Cu", "Cu", "Cu", "Cu"], "cartesian_positions_angstrom": [[-0.612, 4.216, -12.923], [-4.506, 4.215, -12.922], [-6.389, 0.076, -12.696], [-4.433, 1.604, -12.817], [-0.678, 1.605, -12.811], [-2.557, 0.002, -12.387], [-2.558, 2.796, -11.568], [-0.564, 6.259, -11.33], [-4.556, 6.259, -11.333], [-6.392, 2.601, -11.267], [-0.738, 3.793, -10.415], [-4.381, 3.79, -10.417], [-6.39, 0.306, -10.222], [-4.093, 1.265, -10.174], [-6.391, 5.106, -10.152], [-1.023, 1.267, -10.172], [-2.564, 5.655, -9.895], [-2.554, 7.206, -8.299], [-6.39, 4.498, -8.284], [-1.317, 4.464, -8.29], [-1.256, 0.844, -8.289], [-3.851, 0.847, -8.296], [-3.793, 4.461, -8.282], [-6.392, 0.812, -8.227], [-0.02, 3.722, -8.208], [-5.094, 3.721, -8.195], [-5.117, 0.117, -8.081], [-7.659, 0.108, -8.082], [-2.553, 3.743, -8.044], [-0.005, 2.696, -7.074], [-5.118, 2.685, -7.066], [-2.56, 2.655, -7.066], [-6.397, 1.823, -7.023], [-3.844, 1.781, -7.037], [-1.272, 1.789, -7.036], [-0.007, 6.276, -7.042], [-5.098, 6.285, -7.039], [-6.38, 5.404, -7.01], [-2.557, 6.292, -7.008], [-3.82, 5.423, -6.996], [-1.293, 5.422, -7.004], [-6.388, 0.898, -5.749], [-6.383, 4.502, -5.751], [-1.272, 0.9, -5.75], [-3.836, 0.896, -5.748], [-3.827, 4.503, -5.75], [-7.664, 3.612, -5.726], [-2.553, -0.002, -5.733], [-1.276, 4.507, -5.75], [-5.102, 3.612, -5.726], [-5.109, 0.008, -5.708], [-0.001, 0.004, -5.707], [-2.552, 3.609, -5.71], [-7.662, 2.705, -4.478], [-5.11, 2.707, -4.478], [-5.114, 6.316, -4.475], [-2.555, 6.324, -4.472], [-1.274, 1.806, -4.455], [-6.384, 1.807, -4.458], [-2.556, 2.705, -4.477], [0.0, 6.315, -4.473], [-3.835, 1.804, -4.457], [-1.282, 5.418, -4.452], [-6.388, 5.41, -4.456], [-3.829, 5.419, -4.456], [-1.278, 4.517, -3.194], [-1.278, 0.903, -3.194], [-6.387, 4.517, -3.194], [-6.387, 0.903, -3.194], [-3.832, 4.517, -3.194], [-3.832, 0.903, -3.194], [0.0, 0.0, -3.194], [0.0, 3.613, -3.194], [-5.11, 0.0, -3.194], [-5.11, 3.613, -3.194], [-2.555, 0.0, -3.194], [-2.555, 3.613, -3.194], [0.0, 6.323, -1.916], [0.0, 2.71, -1.916], [-5.11, 6.323, -1.916], [-5.11, 2.71, -1.916], [-2.555, 6.323, -1.916], [-2.555, 2.71, -1.916], [-6.387, 1.807, -1.916], [-6.387, 5.42, -1.916], [-3.832, 1.807, -1.916], [-3.832, 5.42, -1.916], [-1.278, 1.807, -1.916], [-1.278, 5.42, -1.916], [-6.387, 0.903, -0.639], [-6.387, 4.517, -0.639], [-3.832, 0.903, -0.639], [-3.832, 4.517, -0.639], [-1.278, 0.903, -0.639], [-1.278, 4.517, -0.639], [-5.11, 3.613, -0.639], [-5.11, 7.227, -0.639], [-2.555, 3.613, -0.639], [-2.555, 7.227, -0.639], [0.0, 3.613, -0.639], [0.0, 7.227, -0.639], [-5.11, 2.71, 0.639], [-5.11, 6.323, 0.639], [-2.555, 2.71, 0.639], [-2.555, 6.323, 0.639], [-7.665, 2.71, 0.639], [-7.665, 6.323, 0.639], [-3.832, 5.42, 0.639], [-3.832, 1.807, 0.639], [-1.278, 5.42, 0.639], [-1.278, 1.807, 0.639], [-6.387, 5.42, 0.639], [-6.387, 1.807, 0.639], [-3.832, 4.517, 1.916], [-3.832, 0.903, 1.916], [-1.278, 4.517, 1.916], [-1.278, 0.903, 1.916], [-6.387, 4.517, 1.916], [-6.387, 0.903, 1.916], [-2.555, 0.0, 1.916], [-2.555, 3.613, 1.916], [0.0, 0.0, 1.916], [0.0, 3.613, 1.916], [-5.11, 0.0, 1.916], [-5.11, 3.613, 1.916], [-2.555, 6.323, 3.194], [-2.555, 2.71, 3.194], [0.0, 6.323, 3.194], [0.0, 2.71, 3.194], [-5.11, 6.323, 3.194], [-5.11, 2.71, 3.194], [-1.278, 1.807, 3.194], [-1.278, 5.42, 3.194], [-6.387, 1.807, 3.194], [-6.387, 5.42, 3.194], [-3.832, 1.807, 3.194], [-3.832, 5.42, 3.194], [-2.556, 0.006, 4.449], [-7.67, 0.004, 4.461], [-3.837, 0.9, 4.466], [-5.116, 0.006, 4.456], [-1.281, 0.907, 4.469], [-0.006, 3.618, 4.456], [-5.107, 3.615, 4.456], [-6.39, 4.514, 4.466], [-6.395, 0.908, 4.472], [-2.554, 3.618, 4.456], [-3.834, 4.52, 4.476], [-1.28, 4.521, 4.466], [-3.83, 1.805, 5.722], [-7.674, 2.708, 5.746], [-2.558, 6.321, 5.742], [-6.392, 5.42, 5.725], [-5.11, 2.704, 5.746], [-7.668, 6.32, 5.75], [-1.286, 1.807, 5.728], [-2.56, 2.712, 5.742], [-5.117, 6.326, 5.751], [-6.394, 1.811, 5.73], [-1.278, 5.419, 5.729], [-3.838, 5.423, 5.736], [-2.559, -0.009, 6.98], [-0.007, 3.616, 6.988], [-5.117, 3.613, 6.987], [-7.673, -0.0, 6.994], [-5.112, 0.003, 6.998], [-2.558, 3.612, 7.008], [-6.394, 4.519, 7.018], [-1.288, 0.891, 7.023], [-3.832, 0.893, 7.023], [-6.394, 0.894, 7.016], [-1.277, 4.516, 7.027], [-3.845, 4.51, 7.028], [-3.824, 1.818, 8.286], [-1.296, 1.817, 8.285], [-6.393, 1.799, 8.28], [-2.562, 2.7, 8.297], [-6.395, 5.441, 8.301], [-5.108, 2.671, 8.322], [-0.013, 2.669, 8.318], [-3.843, 5.401, 8.319], [-1.276, 5.401, 8.322], [-2.56, 6.268, 8.323], [-7.672, 6.308, 8.33], [-5.115, 6.305, 8.329], [-2.561, 0.119, 9.319], [-7.661, 3.731, 9.374], [-5.122, 3.733, 9.38], [-5.101, 0.098, 9.443], [-0.032, 0.104, 9.445], [-6.392, 4.452, 9.49], [-6.396, 0.854, 9.536], [-3.813, 0.832, 9.561], [-3.862, 4.493, 9.594], [-1.319, 0.843, 9.566], [-1.262, 4.484, 9.591], [-2.565, 3.619, 9.609], [-2.551, 2.16, 11.191], [-6.388, 1.416, 11.404], [-6.384, 3.866, 11.406], [-4.183, 4.95, 11.5], [-0.926, 4.951, 11.494], [-4.222, 0.245, 11.61], [-0.886, 0.242, 11.61], [-6.389, 6.282, 12.415], [-0.52, 2.627, 12.603], [-4.589, 2.626, 12.605], [-2.554, 6.141, 12.741], [-2.554, 1.334, 13.554], [-2.554, 3.925, 13.628], [-6.394, 4.098, 13.781], [-6.388, 1.371, 14.03], [-4.479, 7.021, 14.045], [-0.629, 7.017, 14.049], [-4.419, 2.483, 15.038], [-0.691, 2.48, 15.039], [-6.382, 6.122, 15.167], [-2.56, 6.029, 15.185], [-6.386, 3.554, 16.246], [-2.554, 3.613, 16.245], [-4.492, 5.127, 16.354], [-0.616, 5.128, 16.329], [-6.39, 1.025, 16.586], [-2.556, 1.006, 16.515], [-4.45, 2.489, 17.468], [-0.658, 2.494, 17.473], [-6.389, 6.044, 17.687], [-2.551, 6.028, 17.665], [-4.467, 0.298, 18.618], [-0.647, 0.297, 18.627], [-6.378, 3.393, 18.804], [-2.56, 3.408, 18.831], [-4.473, 4.96, 18.961], [-0.634, 4.929, 18.915], [-6.411, 6.056, 20.094], [-2.53, 6.057, 20.084], [-0.635, 2.488, 19.988], [-4.472, 2.493, 20.008], [-0.638, 7.216, 21.317], [-4.468, 7.171, 21.203], [-6.376, 1.524, 21.094], [-2.562, 1.528, 21.092], [-0.641, 4.596, 21.513], [-4.471, 4.574, 21.534], [-6.42, 6.005, 22.508], [-2.521, 6.004, 22.504], [-0.635, 2.365, 22.464], [-4.47, 2.31, 22.596]]}, "structure_relaxed_in_r2scan": {"lattice_angstrom": [[0.0, 7.227, 0.0], [-7.665, 0.0, 0.0], [2.008, -0.516, 36.263]], "species": ["Al", "Al", "Al", "Cu", "Cu", "Al", "Al", "Cu", "Cu", "Al", "Cu", "Cu", "Cu", "Al", "Al", "Al", "Al", "B", "N", "N", "N", "N", "N", "N", "B", "B", "B", "B", "B", "N", "N", "N", "B", "B", "B", "N", "N", "B", "N", "B", "B", "N", "N", "N", "N", "N", "B", "B", "N", "B", "B", "B", "B", "N", "N", "N", "N", "B", "B", "N", "N", "B", "B", "B", "B", "N", "N", "N", "N", "N", "N", "B", "B", "B", "B", "B", "B", "N", "N", "N", "N", "N", "N", "B", "B", "B", "B", "B", "B", "N", "N", "N", "N", "N", "N", "B", "B", "B", "B", "B", "B", "N", "N", "N", "N", "N", "N", "B", "B", "B", "B", "B", "B", "N", "N", "N", "N", "N", "N", "B", "B", "B", "B", "B", "B", "N", "N", "N", "N", "N", "N", "B", "B", "B", "B", "B", "B", "B", "B", "N", "B", "N", "B", "B", "N", "N", "B", "N", "N", "B", "N", "N", "B", "N", "N", "B", "N", "N", "B", "B", "B", "B", "B", "B", "B", "B", "B", "N", "N", "N", "N", "N", "N", "B", "B", "B", "N", "B", "N", "N", "B", "B", "N", "N", "N", "B", "B", "B", "B", "B", "N", "N", "N", "N", "N", "N", "B", "Al", "Al", "Cu", "Al", "Al", "Cu", "Cu", "Cu", "Cu", "Cu", "Cu", "Cu", "Al", "Al", "Cu", "Al", "Al", "Al", "Al", "Cu", "Cu", "Cu", "Cu", "Al", "Al", "Al", "Al", "Cu", "Cu", "Cu", "Cu", "Al", "Al", "Al", "Al", "Cu", "Cu", "Al", "Al", "Cu", "Cu", "Cu", "Cu", "Al", "Al", "Al", "Al", "Cu", "Cu", "Cu", "Cu"], "cartesian_positions_angstrom": [[-0.656, 4.218, -12.884], [-4.577, 4.228, -12.898], [-6.451, 0.098, -12.63], [-4.479, 1.621, -12.764], [-0.763, 1.599, -12.813], [-2.615, 0.011, -12.336], [-2.592, 2.82, -11.523], [-0.604, 6.227, -11.337], [-4.615, 6.244, -11.346], [-6.478, 2.588, -11.242], [-0.773, 3.788, -10.358], [-4.472, 3.722, -10.423], [-6.434, 0.299, -10.175], [-4.126, 1.242, -10.162], [-6.42, 5.094, -10.151], [-1.063, 1.225, -10.173], [-2.639, 5.702, -9.94], [-2.559, 7.194, -8.313], [-6.386, 4.514, -8.288], [-1.309, 4.49, -8.268], [-1.265, 0.849, -8.281], [-3.851, 0.852, -8.285], [-3.781, 4.511, -8.273], [-6.386, 0.846, -8.226], [-0.013, 3.72, -8.261], [-5.081, 3.712, -8.305], [-5.127, 0.11, -8.121], [-7.647, 0.107, -8.134], [-2.551, 3.774, -8.055], [-0.006, 2.709, -7.07], [-5.1, 2.711, -7.07], [-2.555, 2.687, -7.05], [-6.386, 1.85, -7.061], [-3.838, 1.806, -7.063], [-1.274, 1.804, -7.062], [-0.002, 6.302, -7.034], [-5.109, 6.299, -7.037], [-6.387, 5.412, -7.043], [-2.55, 6.318, -6.994], [-3.818, 5.441, -7.023], [-1.285, 5.438, -7.026], [-6.384, 0.912, -5.744], [-6.386, 4.515, -5.754], [-1.272, 0.906, -5.753], [-3.841, 0.912, -5.748], [-3.832, 4.516, -5.739], [-7.664, 3.615, -5.759], [-2.558, 0.006, -5.75], [-1.277, 4.515, -5.738], [-5.108, 3.613, -5.762], [-5.11, 0.006, -5.734], [0.003, 0.008, -5.734], [-2.556, 3.62, -5.722], [-7.665, 2.715, -4.477], [-5.112, 2.71, -4.477], [-5.113, 6.321, -4.47], [-2.556, 6.328, -4.466], [-1.274, 1.806, -4.476], [-6.39, 1.81, -4.472], [-2.555, 2.71, -4.471], [0.002, 6.324, -4.469], [-3.836, 1.808, -4.472], [-1.279, 5.423, -4.466], [-6.39, 5.415, -4.474], [-3.831, 5.421, -4.466], [-1.278, 4.517, -3.194], [-1.278, 0.903, -3.194], [-6.387, 4.517, -3.194], [-6.387, 0.903, -3.194], [-3.832, 4.517, -3.194], [-3.832, 0.903, -3.194], [0.0, 0.0, -3.194], [0.0, 3.613, -3.194], [-5.11, 0.0, -3.194], [-5.11, 3.613, -3.194], [-2.555, 0.0, -3.194], [-2.555, 3.613, -3.194], [0.0, 6.323, -1.916], [0.0, 2.71, -1.916], [-5.11, 6.323, -1.916], [-5.11, 2.71, -1.916], [-2.555, 6.323, -1.916], [-2.555, 2.71, -1.916], [-6.387, 1.807, -1.916], [-6.387, 5.42, -1.916], [-3.832, 1.807, -1.916], [-3.832, 5.42, -1.916], [-1.278, 1.807, -1.916], [-1.278, 5.42, -1.916], [-6.387, 0.903, -0.639], [-6.387, 4.517, -0.639], [-3.832, 0.903, -0.639], [-3.832, 4.517, -0.639], [-1.278, 0.903, -0.639], [-1.278, 4.517, -0.639], [-5.11, 3.613, -0.639], [-5.11, 7.227, -0.639], [-2.555, 3.613, -0.639], [-2.555, 7.227, -0.639], [0.0, 3.613, -0.639], [0.0, 7.227, -0.639], [-5.11, 2.71, 0.639], [-5.11, 6.323, 0.639], [-2.555, 2.71, 0.639], [-2.555, 6.323, 0.639], [-7.665, 2.71, 0.639], [-7.665, 6.323, 0.639], [-3.832, 5.42, 0.639], [-3.832, 1.807, 0.639], [-1.278, 5.42, 0.639], [-1.278, 1.807, 0.639], [-6.387, 5.42, 0.639], [-6.387, 1.807, 0.639], [-3.832, 4.517, 1.916], [-3.832, 0.903, 1.916], [-1.278, 4.517, 1.916], [-1.278, 0.903, 1.916], [-6.387, 4.517, 1.916], [-6.387, 0.903, 1.916], [-2.555, 0.0, 1.916], [-2.555, 3.613, 1.916], [0.0, 0.0, 1.916], [0.0, 3.613, 1.916], [-5.11, 0.0, 1.916], [-5.11, 3.613, 1.916], [-2.555, 6.323, 3.194], [-2.555, 2.71, 3.194], [0.0, 6.323, 3.194], [0.0, 2.71, 3.194], [-5.11, 6.323, 3.194], [-5.11, 2.71, 3.194], [-1.278, 1.807, 3.194], [-1.278, 5.42, 3.194], [-6.387, 1.807, 3.194], [-6.387, 5.42, 3.194], [-3.832, 1.807, 3.194], [-3.832, 5.42, 3.194], [-2.556, 0.0, 4.469], [-7.667, -0.002, 4.473], [-3.834, 0.906, 4.469], [-5.11, -0.0, 4.472], [-1.278, 0.904, 4.467], [-0.003, 3.615, 4.468], [-5.11, 3.613, 4.468], [-6.388, 4.517, 4.468], [-6.389, 0.904, 4.47], [-2.557, 3.614, 4.47], [-3.835, 4.518, 4.471], [-1.279, 4.518, 4.47], [-3.831, 1.806, 5.748], [-7.668, 2.71, 5.748], [-2.556, 6.317, 5.747], [-6.389, 5.417, 5.748], [-5.111, 2.711, 5.749], [-7.666, 6.32, 5.754], [-1.283, 1.805, 5.747], [-2.557, 2.714, 5.746], [-5.112, 6.322, 5.753], [-6.39, 1.805, 5.747], [-1.277, 5.414, 5.754], [-3.837, 5.415, 5.754], [-2.555, -0.001, 7.006], [0.002, 3.622, 7.015], [-5.113, 3.622, 7.015], [-7.669, 0.006, 7.025], [-5.108, 0.006, 7.024], [-2.555, 3.62, 7.032], [-6.388, 4.529, 7.024], [-1.282, 0.903, 7.026], [-3.829, 0.903, 7.027], [-6.388, 0.907, 7.022], [-1.271, 4.52, 7.032], [-3.84, 4.52, 7.033], [-3.818, 1.832, 8.316], [-1.291, 1.832, 8.316], [-6.388, 1.807, 8.309], [-2.555, 2.718, 8.294], [-6.389, 5.462, 8.328], [-5.107, 2.69, 8.319], [-0.002, 2.691, 8.319], [-3.84, 5.415, 8.343], [-1.271, 5.415, 8.343], [-2.556, 6.292, 8.328], [-7.67, 6.325, 8.333], [-5.107, 6.324, 8.333], [-2.556, 0.128, 9.368], [-7.648, 3.728, 9.425], [-5.126, 3.729, 9.423], [-5.095, 0.108, 9.496], [-0.016, 0.105, 9.509], [-6.387, 4.473, 9.478], [-6.386, 0.887, 9.535], [-3.803, 0.86, 9.55], [-3.858, 4.497, 9.585], [-1.31, 0.863, 9.55], [-1.251, 4.497, 9.584], [-2.555, 3.627, 9.613], [-2.543, 2.24, 11.241], [-6.385, 1.441, 11.384], [-6.383, 3.901, 11.388], [-4.174, 4.996, 11.479], [-0.929, 4.997, 11.475], [-4.233, 0.274, 11.597], [-0.861, 0.263, 11.599], [-6.375, 6.295, 12.426], [-0.509, 2.679, 12.606], [-4.591, 2.676, 12.606], [-2.55, 6.192, 12.726], [-2.538, 1.374, 13.549], [-2.544, 3.971, 13.618], [-6.381, 4.088, 13.771], [-6.385, 1.369, 13.985], [-4.454, 7.076, 14.045], [-0.638, 7.065, 14.049], [-4.418, 2.531, 15.007], [-0.676, 2.522, 15.014], [-6.372, 6.151, 15.105], [-2.552, 6.052, 15.14], [-6.374, 3.62, 16.258], [-2.546, 3.656, 16.235], [-4.478, 5.163, 16.286], [-0.608, 5.156, 16.252], [-6.37, 1.063, 16.559], [-2.55, 1.044, 16.443], [-4.433, 2.495, 17.427], [-0.649, 2.496, 17.436], [-6.382, 6.062, 17.605], [-2.532, 6.061, 17.594], [-4.451, 0.287, 18.543], [-0.619, 0.295, 18.57], [-6.362, 3.4, 18.79], [-2.546, 3.415, 18.801], [-4.46, 4.934, 18.858], [-0.617, 4.919, 18.825], [-6.385, 6.061, 20.016], [-2.52, 6.062, 20.0], [-0.625, 2.494, 19.914], [-4.447, 2.494, 19.945], [-0.61, 7.232, 21.245], [-4.456, 7.196, 21.117], [-6.36, 1.512, 20.95], [-2.541, 1.507, 20.983], [-0.618, 4.602, 21.417], [-4.444, 4.576, 21.428], [-6.387, 5.959, 22.416], [-2.503, 5.98, 22.407], [-0.609, 2.372, 22.36], [-4.446, 2.289, 22.492]]}}, {"contact_face": "(110)", "contact_strains_percent": [5.5, -3.9], "area_angstrom2": 36.9, "formula": "Al18B59Cu16N60", "electron_barrier_eV": 3.09, "hole_barrier_eV": 2.69, "interface_energy_J_per_m2": 3.24, "rough_electron_barriers_at_the_semiconductors_upper_and_lower_faces_from_the_field_in_its_middle_eV": [2.99, 3.19], "k_mesh": [4, 4, 1], "largest_force_eV_per_angstrom": 0.173, "relaxation_settled": true, "thickest_mixed_layer_angstrom": 0.0, "contact_atoms": 34, "contact_atoms_over_3.6_angstrom_from_the_semiconductors": 19, "structure_from_the_learned_potential": {"lattice_angstrom": [[5.11, 3.613, 0.0], [-5.11, 3.613, 0.0], [2.616, -0.06, 32.455]], "species": ["Cu", "Al", "Cu", "Al", "Cu", "Cu", "Cu", "Al", "Al", "Al", "N", "N", "N", "N", "B", "B", "B", "N", "B", "B", "N", "N", "N", "B", "B", "N", "B", "N", "N", "N", "B", "B", "B", "B", "B", "N", "N", "N", "B", "N", "B", "N", "B", "N", "B", "N", "B", "N", "B", "N", "N", "N", "N", "B", "B", "B", "B", "N", "N", "N", "N", "B", "B", "B", "B", "N", "N", "N", "N", "B", "B", "B", "B", "N", "N", "N", "N", "B", "B", "B", "B", "N", "N", "N", "N", "B", "B", "B", "B", "N", "N", "N", "N", "B", "B", "B", "B", "B", "B", "N", "N", "N", "N", "B", "B", "B", "N", "N", "B", "B", "B", "N", "N", "B", "N", "N", "B", "B", "N", "N", "B", "B", "B", "B", "N", "N", "N", "B", "N", "Al", "Al", "Al", "Cu", "Cu", "Al", "Cu", "Cu", "Cu", "Al", "Cu", "Al", "Al", "Al", "Cu", "Al", "Cu", "Cu", "Cu", "Al", "Cu", "Al", "Al", "Al"], "cartesian_positions_angstrom": [[0.329, 3.25, -13.946], [1.274, 1.035, -13.495], [1.237, 5.408, -12.982], [-1.337, 1.678, -12.824], [2.457, 3.198, -12.767], [-1.377, 4.69, -12.644], [-0.258, 6.965, -11.768], [0.314, 3.558, -11.454], [-2.858, 3.39, -11.396], [-1.253, 1.543, -10.04], [0.163, 2.745, -9.698], [-2.697, 2.71, -9.641], [-0.045, 6.258, -9.586], [2.604, 2.66, -9.55], [1.352, 2.003, -9.338], [-1.286, 5.56, -9.336], [1.213, 5.59, -9.329], [-1.276, 4.454, -8.344], [0.013, 3.595, -8.334], [-2.559, 3.588, -8.32], [1.275, 0.885, -8.321], [1.282, 4.499, -8.307], [3.838, 4.445, -8.274], [2.579, 3.6, -8.258], [-0.015, 0.001, -8.254], [0.002, 2.693, -7.052], [-1.274, 1.785, -7.03], [-2.555, 2.692, -7.04], [0.009, 6.299, -7.009], [2.553, 2.686, -6.999], [-1.274, 5.408, -6.983], [1.276, 1.8, -6.985], [1.284, 5.41, -6.974], [0.005, 3.598, -5.745], [-2.558, 3.602, -5.743], [-1.28, 0.892, -5.745], [-1.276, 4.492, -5.756], [1.272, 0.89, -5.745], [2.558, 3.604, -5.721], [1.28, 4.499, -5.738], [-0.004, -0.006, -5.725], [-0.003, 2.707, -4.474], [-1.279, 1.804, -4.465], [-2.557, 2.709, -4.475], [1.276, 1.807, -4.459], [-0.006, 6.319, -4.466], [-1.278, 5.411, -4.462], [2.558, 2.705, -4.464], [1.276, 5.42, -4.459], [1.278, 4.517, -3.194], [-1.278, 4.517, -3.194], [-1.278, 0.903, -3.194], [1.278, 0.903, -3.194], [-2.555, 3.613, -3.194], [0.0, 0.0, -3.194], [0.0, 3.613, -3.194], [2.555, 3.613, -3.194], [-2.555, 2.71, -1.916], [0.0, 6.323, -1.916], [0.0, 2.71, -1.916], [2.555, 2.71, -1.916], [-1.278, 5.42, -1.916], [1.278, 1.807, -1.916], [1.278, 5.42, -1.916], [-1.278, 1.807, -1.916], [-1.278, 4.517, -0.639], [1.278, 0.903, -0.639], [1.278, 4.517, -0.639], [-1.278, 0.903, -0.639], [-5.11, 3.613, -0.639], [2.555, 3.613, -0.639], [-2.555, 3.613, -0.639], [0.0, 3.613, -0.639], [0.0, 6.323, 0.639], [2.555, 2.71, 0.639], [-2.555, 2.71, 0.639], [0.0, 2.71, 0.639], [1.278, 1.807, 0.639], [-1.278, 1.807, 0.639], [-1.278, 5.42, 0.639], [1.278, 5.42, 0.639], [1.278, 0.903, 1.916], [-1.278, 0.903, 1.916], [-1.278, 4.517, 1.916], [1.278, 4.517, 1.916], [2.555, 3.613, 1.916], [0.0, 3.613, 1.916], [-5.11, 3.613, 1.916], [-2.555, 3.613, 1.916], [2.555, 2.71, 3.194], [0.0, 2.71, 3.194], [0.0, 6.323, 3.194], [-2.555, 2.71, 3.194], [-1.278, 1.807, 3.194], [1.278, 5.42, 3.194], [1.278, 1.807, 3.194], [-1.278, 5.42, 3.194], [-2.561, 3.615, 4.451], [-0.002, 0.005, 4.453], [-1.279, 4.51, 4.475], [1.274, 0.906, 4.47], [-1.279, 0.905, 4.472], [1.276, 4.502, 4.471], [2.562, 3.605, 4.462], [-0.003, 3.602, 4.473], [1.27, 5.427, 5.703], [-0.008, 6.32, 5.734], [-2.559, 2.704, 5.735], [-1.282, 5.417, 5.729], [-1.275, 1.804, 5.742], [1.276, 1.811, 5.734], [2.553, 2.709, 5.75], [-0.002, 2.703, 5.765], [-2.563, 3.607, 6.997], [3.83, 4.5, 7.027], [-3.825, 4.505, 7.018], [-0.006, 0.015, 7.004], [2.567, 3.614, 7.024], [-1.287, 4.469, 7.038], [1.27, 4.5, 7.056], [-0.007, 3.588, 7.076], [1.254, 5.598, 8.056], [-1.27, 5.461, 8.187], [1.31, 1.87, 8.268], [-0.018, 6.285, 8.262], [2.607, 2.719, 8.264], [-2.594, 2.682, 8.301], [-1.284, 1.826, 8.294], [0.009, 2.659, 8.322], [-2.882, 3.984, 9.743], [3.645, 3.578, 9.755], [-0.021, 2.281, 10.25], [-0.783, 4.82, 10.563], [-4.575, 3.272, 11.343], [1.561, 4.713, 11.54], [2.187, 2.309, 11.628], [-2.162, 3.245, 11.946], [-1.233, 0.864, 12.418], [-0.87, 5.446, 12.94], [0.072, 3.102, 12.871], [1.243, 0.714, 13.468], [2.179, 3.376, 13.962], [-1.903, 2.424, 14.298], [4.39, 3.419, 14.877], [0.209, 4.746, 15.306], [0.44, 2.137, 15.375], [-3.609, 3.379, 15.813], [2.552, 4.543, 16.24], [2.834, 1.909, 16.32], [-1.363, 3.237, 16.728], [-0.245, 0.693, 17.336], [0.784, 3.379, 17.628], [-3.282, 2.607, 18.129]]}, "structure_relaxed_in_r2scan": {"lattice_angstrom": [[5.11, 3.613, 0.0], [-5.11, 3.613, 0.0], [2.432, -0.089, 32.385]], "species": ["Cu", "Al", "Cu", "Al", "Cu", "Cu", "Cu", "Al", "Al", "Al", "N", "N", "N", "N", "B", "B", "B", "N", "B", "B", "N", "N", "N", "B", "B", "N", "B", "N", "N", "N", "B", "B", "B", "B", "B", "N", "N", "N", "B", "N", "B", "N", "B", "N", "B", "N", "B", "N", "B", "N", "N", "N", "N", "B", "B", "B", "B", "N", "N", "N", "N", "B", "B", "B", "B", "N", "N", "N", "N", "B", "B", "B", "B", "N", "N", "N", "N", "B", "B", "B", "B", "N", "N", "N", "N", "B", "B", "B", "B", "N", "N", "N", "N", "B", "B", "B", "B", "B", "B", "N", "N", "N", "N", "B", "B", "B", "N", "N", "B", "B", "B", "N", "N", "B", "N", "N", "B", "B", "N", "N", "B", "B", "B", "B", "N", "N", "N", "B", "N", "Al", "Al", "Al", "Cu", "Cu", "Al", "Cu", "Cu", "Cu", "Al", "Cu", "Al", "Al", "Al", "Cu", "Al", "Cu", "Cu", "Cu", "Al", "Cu", "Al", "Al", "Al"], "cartesian_positions_angstrom": [[0.449, 3.427, -13.785], [1.388, 1.166, -13.383], [1.396, 5.687, -13.083], [-1.189, 1.826, -12.727], [2.605, 3.336, -12.752], [-1.219, 4.814, -12.517], [-0.182, 7.078, -11.625], [0.656, 3.965, -11.158], [-2.725, 3.502, -11.326], [-1.254, 1.617, -10.017], [0.164, 2.768, -9.661], [-2.681, 2.768, -9.626], [-0.058, 6.333, -9.569], [2.582, 2.685, -9.522], [1.34, 2.018, -9.318], [-1.288, 5.59, -9.389], [1.218, 5.489, -9.583], [-1.271, 4.496, -8.344], [0.023, 3.631, -8.336], [-2.565, 3.61, -8.352], [1.27, 0.915, -8.304], [1.278, 4.539, -8.287], [3.83, 4.48, -8.267], [2.56, 3.648, -8.274], [-0.022, 0.014, -8.296], [-0.003, 2.718, -7.039], [-1.283, 1.811, -7.048], [-2.556, 2.723, -7.042], [0.007, 6.322, -7.013], [2.55, 2.706, -6.998], [-1.273, 5.43, -7.004], [1.271, 1.822, -6.991], [1.284, 5.428, -7.02], [0.003, 3.616, -5.752], [-2.553, 3.612, -5.755], [-1.28, 0.91, -5.745], [-1.275, 4.515, -5.752], [1.275, 0.9, -5.746], [2.557, 3.616, -5.736], [1.281, 4.518, -5.739], [-0.006, 0.003, -5.742], [0.004, 2.711, -4.472], [-1.274, 1.808, -4.473], [-2.552, 2.71, -4.473], [1.279, 1.806, -4.468], [-0.004, 6.323, -4.467], [-1.279, 5.421, -4.468], [2.555, 2.711, -4.463], [1.277, 5.424, -4.468], [1.278, 4.517, -3.194], [-1.278, 4.517, -3.194], [-1.278, 0.903, -3.194], [1.278, 0.903, -3.194], [-2.555, 3.613, -3.194], [0.0, 0.0, -3.194], [0.0, 3.613, -3.194], [2.555, 3.613, -3.194], [-2.555, 2.71, -1.916], [0.0, 6.323, -1.916], [0.0, 2.71, -1.916], [2.555, 2.71, -1.916], [-1.278, 5.42, -1.916], [1.278, 1.807, -1.916], [1.278, 5.42, -1.916], [-1.278, 1.807, -1.916], [-1.278, 4.517, -0.639], [1.278, 0.903, -0.639], [1.278, 4.517, -0.639], [-1.278, 0.903, -0.639], [-5.11, 3.613, -0.639], [2.555, 3.613, -0.639], [-2.555, 3.613, -0.639], [0.0, 3.613, -0.639], [0.0, 6.323, 0.639], [2.555, 2.71, 0.639], [-2.555, 2.71, 0.639], [0.0, 2.71, 0.639], [1.278, 1.807, 0.639], [-1.278, 1.807, 0.639], [-1.278, 5.42, 0.639], [1.278, 5.42, 0.639], [1.278, 0.903, 1.916], [-1.278, 0.903, 1.916], [-1.278, 4.517, 1.916], [1.278, 4.517, 1.916], [2.555, 3.613, 1.916], [0.0, 3.613, 1.916], [-5.11, 3.613, 1.916], [-2.555, 3.613, 1.916], [2.555, 2.71, 3.194], [0.0, 2.71, 3.194], [0.0, 6.323, 3.194], [-2.555, 2.71, 3.194], [-1.278, 1.807, 3.194], [1.278, 5.42, 3.194], [1.278, 1.807, 3.194], [-1.278, 5.42, 3.194], [-2.556, 3.613, 4.467], [-0.002, 0.002, 4.464], [-1.279, 4.513, 4.474], [1.278, 0.904, 4.469], [-1.277, 0.905, 4.47], [1.276, 4.513, 4.473], [2.558, 3.611, 4.47], [-0.002, 3.61, 4.479], [1.272, 5.428, 5.722], [-0.001, 6.323, 5.73], [-2.556, 2.706, 5.74], [-1.277, 5.418, 5.75], [-1.27, 1.811, 5.748], [1.28, 1.813, 5.749], [2.558, 2.712, 5.741], [0.004, 2.712, 5.763], [-2.556, 3.617, 7.01], [3.832, 4.511, 7.017], [-3.82, 4.514, 7.024], [-0.001, 0.013, 7.024], [2.571, 3.619, 7.03], [-1.279, 4.482, 7.047], [1.273, 4.504, 7.053], [-0.006, 3.599, 7.088], [1.246, 5.606, 8.06], [-1.269, 5.445, 8.274], [1.314, 1.876, 8.28], [-0.009, 6.293, 8.248], [2.594, 2.737, 8.265], [-2.588, 2.678, 8.296], [-1.287, 1.81, 8.293], [0.006, 2.64, 8.328], [-2.823, 3.982, 9.726], [3.522, 3.603, 9.821], [-0.126, 2.348, 10.293], [-0.791, 4.901, 10.537], [-4.598, 3.423, 11.303], [1.533, 4.78, 11.533], [2.048, 2.285, 11.662], [-2.207, 3.313, 11.979], [-1.245, 0.978, 12.482], [-0.899, 5.589, 12.88], [0.018, 3.249, 12.947], [1.167, 0.768, 13.497], [2.138, 3.447, 13.96], [-1.908, 2.526, 14.345], [4.316, 3.49, 14.9], [0.104, 4.791, 15.273], [0.422, 2.206, 15.416], [-3.665, 3.436, 15.808], [2.476, 4.611, 16.245], [2.774, 1.993, 16.434], [-1.423, 3.309, 16.746], [-0.29, 0.777, 17.34], [0.713, 3.512, 17.672], [-3.349, 2.688, 18.141]]}}], "notes_on_the_results": {"notes": ["the search could add or remove atoms at the chemical potentials given, as if from a reservoir, and the interface energy includes what that gained; had the two crystals been their only source, with pure elements left over, the same cells would give 3.60 J/m², or less if those elements reacted in turn"]}, "run_times": ["structure search with the learned potential PET-MAD, 6 runs (153 to 248 atoms): 1,046 to 1,666 s each on 16 vCPUs (AMD EPYC).", "r²SCAN relaxation in our DFT code, 4 runs (153 to 248 atoms): 173 to 541 s each on 16 vCPUs (AMD EPYC).", "r²SCAN single point in our DFT code (195 atoms): 525 s on 16 vCPUs (AMD EPYC).", "r²SCAN single point in our DFT code, 3 runs (153 to 248 atoms): 64 to 268 s each on 16 vCPUs (AMD EPYC, Intel Xeon)."]}